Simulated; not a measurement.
{"formula": "C4H4Li2O6", "space_group": "C222_1", "property": "band gap under pressure", "method": {"name": "r²SCAN+rVV10, from cells of slightly less and more volume with the shape and atoms relaxed, at 0 K", "program": "dft", "known_error": "In our tests of r²SCAN on nine mostly stiff crystals without moments, the gap's dE/d ln V was on average 1.0 eV from the measured one and its dE/dP 7 meV per GPa, though a soft crystal's error per GPa can be many times that."}, "notes": ["The remaining notes are on the crystal's structure and ground state.", "Another structure of this formula may hold other molecules, as an isomer does, and then isn't a form of the same compound.", "The gap in r²SCAN+rVV10 is typically 20 to 30% too narrow, by our tests."], "caution": "The crystal's structure or ground state is in some doubt; see the notes after the results.", "values": {"gap_slope_with_pressure_meV_per_GPa": -70.1, "gap_slope_with_log_volume_eV": 2.08, "least_direct_gap_slope_with_log_volume_eV": 2.51, "hydrostatic_bulk_modulus_GPa": 29.6}, "structure": {"cell": {"a": 5.544, "b": 9.076, "c": 11.794}, "sites": [["Li", "8c", 0.0937, 0.2062, 0.0679], ["H", "8c", 0.0799, 0.4174, 0.8399], ["H", "8c", 0.1355, 0.077, 0.6475], ["C", "8c", 0.027, 0.4709, 0.1852], ["C", "8c", 0.2056, 0.4296, 0.3763], ["O", "8c", 0.119, 0.0163, 0.1345], ["O", "8c", 0.2097, 0.3113, 0.4321], ["O", "8c", 0.21, 0.369, 0.1556]], "relaxed_in": "r²SCAN+rVV10", "starting_structure": "a measured one from the Crystallography Open Database"}, "ground_state": {"method": "r²SCAN+rVV10", "program": "dft", "energy_above_hull_meV_per_atom": 134, "band_gap_eV": 4.92, "magnetic_order": "none"}, "notes_on_the_results": {"notes": ["With 2% less and more volume (steps of 0.02 in ln V), and the shape and atoms relaxed, the pressure changes by +0.61 and −0.57 GPa, which is a bulk modulus of 29.6 GPa. Each 1% of volume changes a by −0.02%, b by 0.34% and c by 0.67%.", "The r²SCAN+rVV10 gap changes by −43 meV when squeezed and by +40 meV when stretched, so dE/d ln V is 2.08 eV and dE/dP is −70.1 meV per GPa.", "The least direct gap changes by −52 meV when squeezed and by +48 meV when stretched, so its dE/d ln V is 2.51 eV and its dE/dP is −84.7 meV per GPa.", "The remaining notes are on the crystal's structure and ground state.", "Another structure of this formula, a measured one (COD 4508049) in space group P2_1/c, lies 10 meV per atom below the crystal."]}, "run_times": {"this_property": ["r²SCAN+rVV10 relaxation in a fixed cell, 6 runs (32 atoms, 120 k-points): from 12 s (2 steps) to 37 s (8 steps) on 16 vCPUs, summing to 2.2 min.", "r²SCAN+rVV10 single point with band energies, 3 runs (32 atoms, 30 k-points, bands at 25 k-points): 7 to 10 s each on 16 vCPUs (Intel Xeon), summing to 26 s.", "Together these used 42 vCPU-minutes."]}}